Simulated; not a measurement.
{"formula": "Cs4AuBr3", "space_group": "Cmmm", "property": "effective masses", "method": {"name": "r²SCAN+rVV10 without spin–orbit coupling or phonons, as the bare bands' conductivity masses, averaged over each edge's carriers at 300 K", "program": "The DFT code and BoltzTraP2 26.3.1", "known_error": "We have no test on bands as narrow as its holes', whose masses depend strongly on the functional, and whose real carriers often hop as small polarons, while in our tests the electrons' masses of 12 semiconductors were 8% off HSE06's."}, "notes": ["A carrier's mass is the harmonic mean over directions.", "The distance to the next band is the least at one k-point, among the states within 0.1 eV of the edge.", "Spin–orbit coupling on its heavy atoms can change the masses markedly.", "Coordinates of k are in the reciprocal axes of the conventional cell.", "The remaining notes are on the crystal's structure and ground state.", "In our tests on compounds of Rh, Ir, Pd, Pt or Au with oxygen or a halogen, the gap in r²SCAN+rVV10 was typically 30 to 50% narrower than HSE06's, which may itself be too wide."], "values": {"electron_mass_mₑ": 0.74, "electron_masses_by_direction_mₑ": {"along a": 0.52, "along c": 0.57, "along b": 3.0}, "electron_density_of_states_mass_mₑ": 1.3, "effective_density_of_conduction_states_at_300_K_per_cm3": 3.8e+19, "conduction_bottom_at": "zone-boundary point k = (0.5, 0.5, 0)", "distance_to_the_next_conduction_band_eV": 0.4, "hole_mass_mₑ": 4.8, "hole_masses_by_direction_mₑ": {"along c": 2.4, "along b": 6.9, "along a": 18}, "hole_density_of_states_mass_mₑ": 5.7, "effective_density_of_valence_states_at_300_K_per_cm3": 3.4e+20, "valence_top_at": "zone-boundary point k = (0.5, 0.5, 0.5)", "distance_to_the_next_valence_band_eV": 0.86}, "structure": {"cell": {"a": 10.208, "b": 14.406, "c": 5.086}, "sites": [["Cs", "4g", 0.2505, 0, 0], ["Cs", "4j", 0, 0.2506, 0.5], ["Au", "2c", 0.5, 0, 0.5], ["Br", "2d", 0, 0, 0.5], ["Br", "4e", 0.25, 0.25, 0]], "relaxed_in": "r²SCAN+rVV10", "starting_structure": "a calculated one from the Alexandria database"}, "ground_state": {"method": "r²SCAN+rVV10", "program": "dft", "energy_above_hull_meV_per_atom": 60, "magnetic_order": "none"}, "run_times": {"this_property": ["r²SCAN+rVV10 single point with band energies, 2 runs (8 atoms, 32 k-points): 16 s (bands at 14 k-points) and 24 s (bands at 33 k-points) on 4 vCPUs (Intel Xeon).", "r²SCAN+rVV10 single point with band energies, 4 runs (8 atoms, 32 k-points): from 8 s (bands at 181 k-points) to 26 s (bands at 320 k-points) on 16 vCPUs, summing to 65 s.", "BoltzTraP2, band interpolation and Boltzmann transport (8 atoms, 3 bands, 452 irreducible k-points): 7 s on 4 vCPUs (Intel Xeon).", "Together these used 20 vCPU-minutes."]}}